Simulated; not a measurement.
{"step": "SiH3SiH2SiH2* → SiH3SiH2* + SiH2*", "face": "CoSi₂(111)", "about": "Part of a network of reactions for the thermal atomic layer deposition of CoSi2 on itself. The slab was cut from the crystal at rev-vdW-DF2's lattice (a = 5.349 Å), and is 10.7 Å thick, with its lowest 50% of atoms held and Si outermost. In rev-vdW-DF2 it had the lowest surface energy of 18 endings of 9 low-index faces that aren't polar, each in its smallest cell, at chemical potentials midway between those of the film's equilibria with its two neighbouring solids. In rev-vdW-DF2's tests of this slab with Cl, CO and an adatom, a finer k-mesh than the energies' moved an energy of adsorption by up to 0.02 eV (1.6%), a wider cell (where the site was the same) by 0.01 eV (1.2%), and more held layers by 0.09 eV (7.5%), where the percentages are of those energies' mean size.", "method": "Plane-wave PAW DFT in our DFT code. rev-vdW-DF2 made the structures and vibrations, from starts that learned potentials proposed, and r²SCAN+rVV10, optB88-vdW and RPBE are single points on those structures. optB88-vdW is close kin to rev-vdW-DF2, so their agreement shows little, and RPBE has no dispersion, so it binds large fragments too weakly. A star marks what is adsorbed. Each fragment is alone in its cell on a clean face, where a film that grows is crowded and rough. Energies are electronic, with no zero-point energy unless they say so. The slab is Co36Si72, with its lowest 54 atoms held, in a cell of 1.12 nm² by 27.5 Å, with a dipole correction. Its k-mesh is 2×2 shifted for structures and 3×3 shifted for energies, which are extrapolated from a Gaussian smearing of 0.2 eV. Each energy had a search for lower electronic states. rev-vdW-DF2's also tested for a magnet, and the other methods have spin only where it found one. Wavenumbers are with the slab held still, so by the reduced mass the stretch of a bond to one of its atoms is too low, by up to about half where that atom is much the lighter. Reactants and products are each at their lowest found, and apart, from runs that aren't among those timed here. Atoms count as bonded within 1.22 times the sum of their covalent radii plus 0.1 Å, and hollows of different stacking aren't told apart.", "search": "The learned potential PET-MAD began 18 scans and 40 guesses with the bonds half made, and refined the lowest, which it also tried at 24 other places. Another learned potential climbed from 32 copies of the lowest tops. DFT tried 2 of the lowest paths, and a lower one may exist. Moves between sites and conformers are taken to be faster than the step. One calculator jumped between all these structures, which is the likely cause of any warning on its trajectory's energy.", "known_errors": ["Against 15 barriers of small molecules on Ru, Rh, Ir and NiAl, derived from measurements (three are those of functionals that match molecular beams, one of them RPBE), the mean absolute error was 0.41 eV (46% of the mean size) in rev-vdW-DF2, 0.50 (55%) in r²SCAN+rVV10, 0.35 (39%) in optB88-vdW and 0.16 (18%) in RPBE. On average rev-vdW-DF2 put the 7 from the gas 0.56 eV (77%) too low, the 5 splittings on the surface 0.29 eV (31%) too low and the 3 recombinations 0.28 eV (22%) too high. In rev-vdW-DF2, 29 differences between them of over 0.2 eV (0.87 on average) were 58% off, and 86% had the right sign. So rev-vdW-DF2 missed our pass mark (0.2 eV and 25%, with differences under 50% off and 85% right in sign). RPBE met it. Trends between faces are barely tested. No measured case had a halogen, a precursor or a large ligand, or was on Mo or a silicide.", "A random 162 steps were searched again on PET-MAD alone, about three times as hard and from another seed. In rev-vdW-DF2 its top was over 0.1 eV lower (about 14% of a typical barrier) in 24, and that much higher in 11. Only 10 of the lower ones were converged saddles that lead to the products, and those were at most 0.5 eV lower.", "As a test of the program alone, VASP made r²SCAN+rVV10 single points on the same structures for 1099 steps of smaller fragments without spin. Its barriers differed from our DFT code's by a mean 0.004 eV (0.6% of their mean size), and by at most 0.03."], "outcome": "The top is a saddle that was converged on DFT's forces, with a negative curvature along its mode. DFT relaxations from its two sides gave the structures before and after it. Those could stop at 0.05 eV/Å, so either may be a shelf and no true minimum.", "top_above_the_reactants_eV": {"r²SCAN+rVV10": 0.15, "optB88-vdW": 0.29, "RPBE": 0.24}, "reaction_energy_eV": {"rev-vdW-DF2": -1.06, "r²SCAN+rVV10": -1.58, "optB88-vdW": -0.76, "RPBE": -0.88, "range": "0.82 eV, 77% of their mean size (0.82 eV without RPBE)", "signs": "agree"}, "rates": {"about": "By transition-state theory, at kT/h over the highest in free energy of the top and the two sides, with no tunnelling, diffusion or count of equivalent paths. Where two fragments meet, a constant is per site, and is to be multiplied by both coverages. The adsorbate's atoms vibrate harmonically on a rigid slab, with imaginary modes and those under 50 cm⁻¹ raised to that, which understates the entropy of what is loosely bound.", "°C": [200, 300, 400], "forward": {"rev-vdW-DF2_zero_point_change_to_the_top_eV": -0.01, "rev-vdW-DF2_prefactor_over_the_top_at_300_°C_per_s": "1.5e+12", "log10_rate_constant_per_s": {"rev-vdW-DF2": [9.8, 10.2, 10.5], "r²SCAN+rVV10": [10.7, 11.0, 11.2], "optB88-vdW": [9.2, 9.7, 10.1], "RPBE": [9.7, 10.2, 10.5], "range": [1.5, 1.3, 1.1], "range_without_RPBE": [1.5, 1.3, 1.1]}}, "backward": {"rev-vdW-DF2_zero_point_change_to_the_top_eV": 0.03, "rev-vdW-DF2_prefactor_over_the_top_at_300_°C_per_s": "2.2e+13", "log10_rate_constant_per_s": {"rev-vdW-DF2": [-0.8, 1.7, 3.4], "r²SCAN+rVV10": [-5.4, -2.1, 0.2], "optB88-vdW": [1.8, 3.9, 5.3], "RPBE": [1.1, 3.3, 4.8], "range": [7.2, 6.0, 5.1], "range_without_RPBE": [7.2, 6.0, 5.1]}}}, "in_rev-vdW-DF2": {"apart": {"SiH3SiH2SiH2*": "Si to 1 Co and 2 Si", "SiH2*": "Si to 1 Co and 2 Si", "SiH3SiH2*": "Si to 1 Co and 1 Si (×2); H to 1 Co and 1 Si"}, "along_the_path": {"before": {"eV_against_the_top_on_the_structures_mesh": -0.22, "parting_Si1–Si4_Å": 2.38, "bonded": "Si to 1 Co and 2 Si"}, "top": {"eV_against_the_top_on_the_structures_mesh": 0.0, "parting_Si1–Si4_Å": 2.6, "bonded": "Si to 1 Co and 2 Si; Si to 1 Si"}, "after": {"eV_against_the_top_on_the_structures_mesh": -0.91, "parting_Si1–Si4_Å": 4.12, "bonded": "Si to 1 Co and 2 Si (×2)"}}, "at_the_top": {"bonds_to_the_slab_Å": {"Si1–Co(s)": [2.26], "Si1–Si(s)": [2.54, 2.72], "Si4–Si(s)": [2.65]}, "own_bonds_Å": {"Si1–H2": 1.5, "Si1–H3": 1.5, "Si1–Si4": 2.6, "Si4–H5": 1.51, "Si4–H6": 1.49, "Si4–Si7": 2.35, "Si7–H8": 1.49, "Si7–H9": 1.5, "Si7–H10": 1.49}, "bader_charge_e": 0.12, "bader_charges_e": {"Si1": 1.41, "Si4": 1.11, "Si7": 2.02}, "work_function_eV": {"clean": 5.15, "with_it": 4.89}, "d_band_centre_of_the_bonded_atoms_when_clean_eV": -1.26, "largest_move_of_a_slab_atom_Å": 0.17, "wavenumbers_cm-1": "89i 32 68 87 99 129 140 236 293 334 397 414 454 470 590 611 639 678 822 869 882 898 906 2022 2076 2102 2134 2141 2155 2166", "structure_Å": "Si1 0.00 0.00 1.67; H2 0.36 -1.32 2.28; H3 0.38 1.08 2.64; Si4 -2.37 -0.25 2.72; H5 -1.46 -0.14 3.93; H6 -3.20 0.98 2.72; Si7 -3.50 -2.22 3.32; H8 -2.50 -3.33 3.34; H9 -4.02 -2.00 4.70; H10 -4.63 -2.57 2.42; Co(s) 0.06 0.37 -0.56; Si(s) -1.91 -0.70 0.14; Si(s) 2.01 -0.72 -0.02"}}, "doubts": ["Some of these results are doubtful; see the notes after them."], "notes_on_the_results": {"doubts": ["SiH3SiH2SiH2* has a pose 0.38 eV lower in rev-vdW-DF2 that counts as broken, though its Si–H distance is only 2.06 Å, so its energy depends on where a bond is taken to end.", "SiH3SiH2* is 0.34 eV higher in rev-vdW-DF2 in the lowest pose found with no bond past the usual limit."]}, "run_times": ["a search for a fragment's poses with the learned potential PET-MAD (118 atoms): 792 s on 16 vCPUs (AMD EPYC).", "a search for a step's saddles with the learned potential PET-MAD (118 atoms): 2,694 s on 16 vCPUs (AMD EPYC).", "rev-vdW-DF2 search for a saddle and its ends in our DFT code, with the learned potential PET-MAD choosing the steps, 2 runs (118 atoms): 191 to 936 s each on 16 vCPUs (AMD EPYC).", "rev-vdW-DF2 relaxation of a slab in our DFT code (108 atoms): 32 s on 16 vCPUs (AMD EPYC).", "rev-vdW-DF2 single point on a slab in our DFT code, with a search for lower electronic states, 3 runs (108 to 118 atoms): 19 to 421 s each on 16 vCPUs (AMD EPYC).", "r²SCAN+rVV10 single point on a slab in our DFT code, with a search for lower electronic states, 2 runs (108 to 118 atoms): 115 to 271 s each on 16 vCPUs (AMD EPYC).", "optB88-vdW single point on a slab in our DFT code, with a search for lower electronic states, 2 runs (108 to 118 atoms): 45 to 90 s each on 16 vCPUs (AMD EPYC).", "RPBE single point on a slab in our DFT code, with a search for lower electronic states, 2 runs (108 to 118 atoms): 34 to 48 s each on 16 vCPUs (AMD EPYC).", "searches for saddles and their ends with a learned potential, and not DFT (118 atoms): 23 s on one shared H100.", "rev-vdW-DF2 force constants of an adsorbate by finite differences in our DFT code, 2 runs (118 atoms): 455 to 624 s each on 16 vCPUs (AMD EPYC)."]}